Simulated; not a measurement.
{"formula": "NaIn(TeO3)2", "space_group": "Pbca", "property": "the band gap in LAK, TASK, mTASK or HLE17, semilocal stand-ins for a hybrid", "method": {"name": "a meta-GGA made for gaps, starting from the crystal as relaxed in r²SCAN", "program": "VASP 6.6.1", "settings": {"functional": "HLE17"}, "run_in": "HLE17", "in_general": "Each meta-GGA is self-consistent on the ground state's structure and magnetic order, without spin–orbit coupling. Against measured gaps, our mean signed errors for s–p semiconductors and for insulators over 4.5 eV were: TASK +0.1 and −0.5 eV, mTASK +0.4 and +0.5, LAK −0.2 and −2.4, HLE17 −0.3 and −1.7, and r²SCAN −0.6 and −2.5. All were low for oxides with empty d shells, and TASK averaged −0.7 in oxides and fluorides. VASP gives the levels, and our own scripts find the band edges. Any check in GPAW calls Libxc through a wrapper of our own for LAK and HLE17, and makes some of its PAW files afresh.", "caveats": ["HLE17's authors scaled its exchange and correlation empirically, partly to match semiconductors' measured band gaps, and this crystal may have been among those used."]}, "structure": {"cell": {"a": 8.314, "b": 13.644, "c": 10.667}, "sites": [["Na", "8c", 0.1072, 0.1423, 0.2675], ["In", "8c", 0.2055, 0.0136, 0.0031], ["Te", "8c", 0.0305, 0.0813, 0.7183], ["Te", "8c", 0.1529, 0.745, 0.0176], ["O", "8c", 0.001, 0.5134, 0.6269], ["O", "8c", 0.0989, 0.7329, 0.6837], ["O", "8c", 0.1047, 0.5325, 0.1338], ["O", "8c", 0.1594, 0.1683, 0.0463], ["O", "8c", 0.1839, 0.5555, 0.8304], ["O", "8c", 0.236, 0.1385, 0.4757]], "relaxed_in": "r²SCAN", "starting_structure": "a measured one from the Crystallography Open Database"}, "values": {"band_gap_in_HLE17_in_eV": 3.75, "excess_of_the_least_direct_gap_over_the_band_gap_in_HLE17_in_eV": 0.02}, "notes_on_the_results": {"notes": ["Band gap in HLE17, by VASP, on the structure that r²SCAN gave: 3.75 eV, indirect, from Γ to a point near k = (0, 0, 0.33). At their nearest, the two edges' k-points lie 0.20 Å⁻¹ apart. The least direct gap is 3.78 eV, at Γ. Here k is in the reciprocal axes of the conventional cell.", "Band gap in r²SCAN itself, by our DFT code in the ground state: 3.55 eV, direct, at Γ."]}, "run_times": {"this_calculation": ["VASP, HLE17 ground state and band-edge search (80 atoms, 12 k-points): 4.2 h on 16 vCPUs (AMD EPYC)."]}}